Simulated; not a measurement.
{"formula": "La2Rh12Si7", "space_group": "P-6", "property": "relaxed structure and formation energy", "method": {"name": "r²SCAN", "program": "dft", "known_error": "On alloys and other crystals with few anions or none in our tests, it missed measured formation enthalpies by 0.05 eV per atom and volumes by 1.5% on average. Its competing phases and elements may have used any of our builds. Put on one zero, their energies agreed within 0.13 meV per atom in nine of ten, but about one magnetic run in fifty ended in another state."}, "notes": ["A learned potential took the relaxation's first steps, and DFT finished it. No distortion of lower symmetry was looked for, except any that an order of spins or orbitals brings, so the crystal may be unstable against one.", "The hull is built from a list of measured and predicted phases of these elements, in the same method. Most of those were relaxed by a learned potential and then loosely by DFT, which in a few left the potential's cell as it was.", "In our tests the cohesive energies of 22 transition metals missed by 0.4 eV per atom on average, and a compound carries its elements' errors in proportion.", "The states at the Fermi level are averaged over about 0.1 eV.", "A label such as La1 counts that element's sites, in the structure's order.", "The formation energy is relative to double hcp La, fcc Rh and diamond Si."], "structure": {"cell": {"a": 9.758, "c": 3.86}, "sites": [["La", "1a", 0, 0, 0], ["La", "1d", "1/3", "2/3", 0.5], ["Rh", "3j", 0.1094, 0.3986, 0], ["Rh", "3j", 0.3956, 0.2082, 0], ["Rh", "3k", 0.0483, 0.7731, 0.5], ["Rh", "3k", 0.5351, 0.0892, 0.5], ["Si", "1e", "2/3", "1/3", 0], ["Si", "3j", 0.0591, 0.6214, 0], ["Si", "3k", 0.2736, 0.0403, 0.5]], "relaxed_in": "r²SCAN", "before_relaxation": {"source": "a guess, made by putting other elements into another crystal's structure, and relaxing or resizing it with learned potentials", "space_group": "P-6", "cell": {"a": 9.664, "c": 3.892}, "sites": [["La", "1a", 0, 0, 0], ["La", "1d", "1/3", "2/3", 0.5], ["Rh", "3j", 0.1058, 0.4005, 0], ["Rh", "3j", 0.392, 0.2096, 0], ["Rh", "3k", 0.0505, 0.773, 0.5], ["Rh", "3k", 0.5453, 0.1095, 0.5], ["Si", "1e", "2/3", "1/3", 0], ["Si", "3j", 0.064, 0.6251, 0], ["Si", "3k", 0.2758, 0.0421, 0.5]]}}, "values": {"formation_energy_eV_per_atom": -0.988, "energy_above_hull_meV_per_atom": 0, "cohesive_energy_eV_per_atom": 6.03, "band_gap_eV": 0.0, "states_at_fermi_level_per_eV_per_atom": 0.33, "unenhanced_sommerfeld_coefficient_mJ_per_K2_per_mol_of_atoms": 0.77, "density_g_per_cm3": 8.92, "volume_Å3_per_atom": 15.16, "magnetic_order": "none", "dimensions_of_bonding": 3, "is_polar": false, "nearest_neighbours_Å": {"Rh–Si": 2.29, "La–Rh": 3.1}, "neighbours": {"La1 and La2": "12 Rh at 3.10 to 3.57 Å, 6 Si at 3.15 to 3.16 Å and 2 La at 3.86 Å", "Rh1": "4 Si (2 at 2.46 and 2 at 2.47 Å), 5 Rh (1 at 2.73, 2 at 2.81 and 2 at 2.93 Å) and 3 La (2 at 3.10 and 1 at 3.48 Å)", "Rh2": "4 Si (1 at 2.29, 1 at 2.33 and 2 at 2.42 Å), 7 Rh (1 at 2.73, 2 at 2.82 and 4 at 2.92 Å) and 1 La at 3.34 Å", "Rh3": "4 Si (1 at 2.43, 2 at 2.47 and 1 at 2.55 Å), 5 Rh (1 at 2.78, 2 at 2.81 and 2 at 2.82 Å) and 3 La (2 at 3.14 and 1 at 3.42 Å)", "Rh4": "5 Si (1 at 2.35, 2 at 2.50 and 2 at 2.83 Å), 7 Rh (1 at 2.78, 4 at 2.92 and 2 at 2.93 Å) and 1 La at 3.57 Å", "Si1": "9 Rh (3 at 2.29 and 6 at 2.83 Å)", "Si2 and Si3": "7 Rh at 2.33 to 2.55 Å and 2 La at 3.15 to 3.16 Å"}, "shortest_distances_of_other_pairs_Å": {"Si–Si": 3.44}, "lowest_mixture_of_other_formulas": [{"formula": "LaRh6Si4", "space_group": "P-6m2", "share_of_atoms": 0.524, "formation_energy_eV_per_atom": -1.026, "structure_is_by_analogy": true}, {"formula": "La2Rh15Si7", "space_group": "Pm-3m", "share_of_atoms": 0.381, "formation_energy_eV_per_atom": -0.849, "structure_is_by_analogy": true}, {"formula": "LaRh3Si2", "space_group": "Imma", "share_of_atoms": 0.095, "formation_energy_eV_per_atom": -1.118, "structure_is_from": "the Materials Project"}], "energy_above_that_mixture_meV_per_atom": -21}, "notes_on_the_results": {"notes": ["Another structure of this formula, one from Alexandria in space group P-3, lies 1 meV per atom below the crystal, which counts as a tie, and has nearly the same volume.", "No lower state came from starting with parallel spins."]}, "run_times": {"relaxation_and_ground_state": ["The learned potential PET-MAD, first guess at the structure, which DFT may not use (21 atoms): 16 s on 4 vCPUs (AMD EPYC).", "r²SCAN single point, 2 runs (21 atoms): 23 s (144 k-points, light settings) and 40 s (54 k-points, spin-polarised) on 4 vCPUs (AMD EPYC).", "r²SCAN single point, 3 runs (21 atoms): from 12 s (325 k-points) to 22 s (144 k-points, spin-polarised, light settings) on 16 vCPUs, summing to 46 s.", "r²SCAN relaxation (21 atoms, 160 k-points, 6 steps): 25 s on 16 vCPUs (AMD EPYC).", "r²SCAN single point with band energies (21 atoms, 160 k-points, bands at 113 k-points): 32 s on 16 vCPUs (AMD EPYC).", "Together these used 33 vCPU-minutes."]}}